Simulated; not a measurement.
{"formula": "MnFeB2", "space_group": "Amm2", "property": "shifts of the vibrations at Γ with pressure", "method": {"name": "harmonic modes at Γ, from force constants by displacements in r²SCAN, in cells with 2% less and more volume, with the shape and atoms relaxed, in the same magnetic order", "program": "The DFT code, with our own scripts for the modes and their slopes", "known_error": "In our only test on a metal, Sb, the slope was nearly twice the measured one, while in 14 insulators without moments, half of 62 measured slopes, all under 10 cm⁻¹ per GPa, were met within 0.4."}, "notes": ["A Grüneisen parameter is −d ln ν/d ln V, and a slope is that times the frequency over the bulk modulus, both at zero pressure and 0 K.", "In our tests on 20 non-magnetic metals in r²SCAN, 1.5 times the k-points along each axis changed the highest line's Grüneisen parameter by 3% or less in 18, and by 10 and 14% in the other two.", "In our tests, two codes' Grüneisen parameters differed by up to 0.15 for lines above 170 cm⁻¹, and mostly by up to 0.4 for those from 90 to 150, and none under 90 was compared.", "The k-points can move a metal's low modes far: in our tests a denser mesh raised one by half in one metal, and made a large imaginary one real in another.", "The remaining notes are on the crystal's structure and ground state.", "r²SCAN can give a metal moments that are too large, or that the real one lacks, and can choose the wrong order."], "caution": "Some of these results are doubtful; see the notes after them.", "values": {"highest_mode_slope_cm-1_per_GPa": 3.3, "highest_mode_gruneisen_parameter": 0.99, "least_gruneisen_parameter_of_modes_from_50_cm-1": 0.99, "modes": [{"frequency_cm-1": 234, "symmetry": "B1", "allowed_in": "Raman and infrared", "gruneisen_parameter": 2.15, "slope_cm-1_per_GPa": 2.1, "kinetic_energy_and_motion": "Fe 52%, Mn 47%"}, {"frequency_cm-1": 280, "symmetry": "B2", "allowed_in": "Raman and infrared", "gruneisen_parameter": 1.89, "slope_cm-1_per_GPa": 2.2, "kinetic_energy_and_motion": "Fe 51%, Mn 48%"}, {"frequency_cm-1": 328, "symmetry": "A1", "allowed_in": "Raman and infrared", "gruneisen_parameter": 1.34, "slope_cm-1_per_GPa": 1.9, "kinetic_energy_and_motion": "Fe 50%, Mn 49%"}, {"frequency_cm-1": 481, "symmetry": "B1", "allowed_in": "Raman and infrared", "gruneisen_parameter": 1.64, "slope_cm-1_per_GPa": 3.3, "kinetic_energy_and_motion": "B 83%"}, {"frequency_cm-1": 533, "symmetry": "A1", "allowed_in": "Raman and infrared", "gruneisen_parameter": 1.62, "slope_cm-1_per_GPa": 3.6, "kinetic_energy_and_motion": "B 84%"}, {"frequency_cm-1": 540, "symmetry": "B2", "allowed_in": "Raman and infrared", "gruneisen_parameter": 1.37, "slope_cm-1_per_GPa": 3.1, "kinetic_energy_and_motion": "B 94%"}, {"frequency_cm-1": 547, "symmetry": "B2", "allowed_in": "Raman and infrared", "gruneisen_parameter": 1.42, "slope_cm-1_per_GPa": 3.3, "kinetic_energy_and_motion": "B 88%"}, {"frequency_cm-1": 672, "symmetry": "A1", "allowed_in": "Raman and infrared", "gruneisen_parameter": 1.25, "slope_cm-1_per_GPa": 3.5, "kinetic_energy_and_motion": "B 98%; stretches B–B"}, {"frequency_cm-1": 792, "symmetry": "B1", "allowed_in": "Raman and infrared", "gruneisen_parameter": 0.99, "slope_cm-1_per_GPa": 3.3, "kinetic_energy_and_motion": "B 99%; stretches B–B"}], "bulk_modulus_GPa": 238, "percent_change_of_axes_for_1_percent_of_volume": {"a": 0.28, "b": 0.38, "c": 0.34}}, "structure": {"cell": {"a": 2.928, "b": 2.962, "c": 7.656}, "sites": [["Mn", "2a", 0, 0, 0], ["Fe", "2b", 0.5, 0, 0.295], ["B", "2a", 0, 0, 0.7144], ["B", "2b", 0.5, 0, 0.5823]], "relaxed_in": "r²SCAN", "starting_structure": "a calculated one, made by putting other elements into a structure from the Materials Project or the Crystallography Open Database and relaxing it with the learned potential PET-OMat"}, "ground_state": {"method": "r²SCAN", "program": "dft", "energy_above_hull_meV_per_atom": 0, "magnetic_order": "ferromagnetic"}, "notes_on_the_results": {"notes": ["If it's really a metal, free electrons largely hide the infrared lines.", "A separate calculation of its harmonic spectrum, by frozen waves, found no imaginary mode at its own wavevectors."]}, "run_times": {"this_property": ["r²SCAN relaxation in a fixed cell, 6 runs (4 atoms, 6,318 k-points, spin-polarised): from 20 s (1 step) to 41 s (3 steps) on 16 vCPUs (AMD EPYC), summing to 3.1 min.", "r²SCAN finite-difference Γ-point phonons with their ground state, 3 runs (4 atoms, 6,318 k-points, spin-polarised): 7.2 to 7.3 min each on 16 vCPUs (AMD EPYC), summing to 22 min.", "Together these used 6.7 vCPU-hours."]}}